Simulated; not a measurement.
{"material": "amorphous B₀.₈Ge₀.₂O₁.₃₇N₀.₁₅ on InGaAs₂", "family": "amorphous insulators on silicon, germanium and other cubic channels", "design": {"channel": "InGaAs2", "host": "B", "guest": "Ge", "share": 0.2, "nitrogen": 0.1}, "what": "one cell of amorphous B₀.₈Ge₀.₂O₁.₃₇N₀.₁₅", "formula": "B40Ge10N8O68", "method": "Quenched from the melt with the learned potential PET-MAD, which also gave the vibrations, and relaxed with its cell in r²SCAN (our DFT code). The gap with vibrations is from one snapshot, so its difference from the gap at rest is noisy. A gap is at Γ. It passes over one filled level for every 20 anions, and up to as many empty ones that are spread over fewer than ten atoms. The optical permittivity is from r²SCAN in VASP.", "check_against_measurements": {"summary": "This method failed its check, against internal photoemission from one group on 12 channels and photoemission from seven groups on silicon. Between channels, a change in the insulator's conduction edge over the channel's valence edge was 0.68 eV off (root mean square), where 0.5 was allowed and predicting no change gives 0.70. A change of insulator was 0.69 eV off for electrons, against 0.64, and 0.87 for holes, against 0.92. Without silica, both were about twice as far off as predicting no change. Against internal photoemission, the conduction edges of insulators other than silica lay 0.5 eV too low on silicon, on average, and 0.5 eV too high on germanium. Barriers for holes were 0.7 eV too high on average, and Al₂O₃'s and HfO₂'s on silicon 0.9 to 2.3 eV too high. Nine of the alloy channels weren't compared, SiGe among them. The channel's gap, which the barrier for electrons subtracts, is unchecked, as are the density, the permittivity and the bonds.", "properties": {}}, "caveats": ["By our own rule, a cell is partly crystallised if its cations' strongest Bragg peak is over half a perfect crystal's. Glassy ones have 0.15 to 0.4 of it, and some lie between.", "The hybrid's gaps of these glasses can miss those of real films by about 2 eV either way. Silica's is 9.9 eV against a measured 8.9 (Afanas'ev and Stesmans, 2000)."], "quench_ps": 14.4, "partly_crystallised": false, "density_g_cm3": 2.255, "optical_permittivity_zz": 2.301, "gap_ev": {"r2scan": 4.833, "hse06": 5.947, "dielectric_dependent_pbe0": 8.561, "dielectric_dependent_pbe0_with_vibrations": 7.787}, "cations": {"B": {"anions_around": 3.0, "median_bond_angstrom": 1.37}, "Ge": {"anions_around": 4.0, "median_bond_angstrom": 1.756}}, "largest_force_left_ev_angstrom": 0.05, "structure_from_learned_potential": {"lattice_angstrom": [[12.027, 0.0, 0.0], [0.0, 12.027, 0.0], [0.0, 0.0, 12.027]], "sites_fractional": [["B", 0.5774, 0.8947, 0.2651], ["O", 0.8554, 0.8366, 0.9077], ["O", 0.7393, 0.1894, 0.0966], ["O", 0.5967, 0.4168, 0.1355], ["O", 0.632, 0.6585, 0.4182], ["B", 0.9069, 0.2755, 0.8], ["O", 0.0071, 0.3075, 0.8366], ["B", 0.072, 0.5111, 0.5042], ["O", 0.1265, 0.0622, 0.0484], ["B", 0.4174, 0.669, 0.1051], ["B", 0.5056, 0.8347, 0.0986], ["O", 0.8736, 0.1955, 0.7234], ["O", 0.7754, 0.7589, 0.7143], ["B", 0.1002, 0.3053, 0.4279], ["O", 0.9152, 0.0558, 0.9519], ["B", 0.2615, 0.818, 0.1719], ["B", 0.6487, 0.9301, 0.4523], ["N", 0.3097, 0.7155, 0.1327], ["B", 0.7713, 0.22, 0.7767], ["B", 0.7478, 0.1554, 0.1917], ["B", 0.9997, 0.6346, 0.7491], ["B", 0.9756, 0.5604, 0.9485], ["N", 0.8974, 0.0162, 0.3675], ["Ge", 0.671, 0.8584, 0.6666], ["Ge", 0.8211, 0.7068, 0.8536], ["O", 0.736, 0.1209, 0.2951], ["O", 0.5171, 0.7188, 0.0993], ["B", 0.8687, 0.7574, 0.6236], ["Ge", 0.96, 0.9371, 0.4858], ["O", 0.106, 0.5972, 0.7399], ["B", 0.1447, 0.4607, 0.0311], ["O", 0.3894, 0.4461, 0.5527], ["O", 0.7373, 0.4707, 0.2529], ["O", 0.0655, 0.8775, 0.0026], ["O", 0.836, 0.7675, 0.1732], ["O", 0.7791, 0.7726, 0.363], ["O", 0.3669, 0.2122, 0.9056], ["B", 0.5717, 0.5696, 0.4501], ["B", 0.709, 0.7371, 0.454], ["O", 0.0374, 0.8211, 0.433], ["Ge", 0.0979, 0.8347, 0.3037], ["O", 0.302, 0.4509, 0.3785], ["O", 0.3598, 0.8504, 0.7741], ["B", 0.2589, 0.3721, 0.3113], ["B", 0.6409, 0.0839, 0.7056], ["N", 0.5853, 0.4813, 0.9412], ["O", 0.6765, 0.8623, 0.217], ["O", 0.5433, 0.285, 0.6209], ["O", 0.9508, 0.637, 0.0284], ["O", 0.4675, 0.554, 0.4034], ["O", 0.2474, 0.0407, 0.7064], ["O", 0.1952, 0.1792, 0.5754], ["B", 0.4659, 0.8884, 0.7836], ["Ge", 0.9684, 0.9275, 0.9047], ["O", 0.3851, 0.5613, 0.0737], ["O", 0.6985, 0.6478, 0.9003], ["O", 0.1686, 0.5713, 0.5192], ["O", 0.0664, 0.4033, 0.4742], ["O", 0.0342, 0.9434, 0.7785], ["N", 0.0641, 0.0227, 0.5557], ["Ge", 0.9937, 0.1253, 0.0533], ["O", 0.8167, 0.68, 0.5361], ["B", 0.3573, 0.1557, 0.006], ["B", 0.2699, 0.3099, 0.1106], ["Ge", 0.1344, 0.951, 0.6728], ["O", 0.1751, 0.3009, 0.3435], ["B", 0.5519, 0.4088, 0.0323], ["O", 0.0472, 0.207, 0.4586], ["N", 0.0402, 0.4591, 0.9719], ["B", 0.3037, 0.7839, 0.7033], ["O", 0.6714, 0.1746, 0.7686], ["O", 0.1783, 0.5579, 0.0805], ["O", 0.4783, 0.9871, 0.8421], ["O", 0.2407, 0.8308, 0.2852], ["N", 0.6593, 0.833, 0.522], ["O", 0.0641, 0.7262, 0.2138], ["O", 0.478, 0.3252, 0.0161], ["Ge", 0.5201, 0.4284, 0.6152], ["O", 0.9757, 0.5666, 0.5287], ["B", 0.7847, 0.0548, 0.375], ["B", 0.6886, 0.4792, 0.1517], ["B", 0.0996, 0.1355, 0.5304], ["B", 0.273, 0.1327, 0.6449], ["O", 0.4063, 0.0542, 0.0191], ["O", 0.3059, 0.2038, 0.0947], ["O", 0.488, 0.8917, 0.1961], ["B", 0.826, 0.5163, 0.3048], ["B", 0.8722, 0.5877, 0.4924], ["O", 0.2067, 0.3643, 0.0314], ["B", 0.4299, 0.3049, 0.915], ["O", 0.5691, 0.9311, 0.3705], ["O", 0.5618, 0.4999, 0.7365], ["B", 0.4844, 0.1892, 0.6383], ["O", 0.3233, 0.6724, 0.6815], ["O", 0.9998, 0.2688, 0.0322], ["O", 0.9386, 0.1091, 0.19], ["B", 0.5324, 0.4556, 0.8358], ["B", 0.2782, 0.6047, 0.0971], ["O", 0.5029, 0.8833, 0.9986], ["B", 0.4619, 0.9809, 0.9544], ["O", 0.4498, 0.3751, 0.8287], ["N", 0.1993, 0.8158, 0.6491], ["Ge", 0.9409, 0.6679, 0.1687], ["O", 0.8041, 0.3087, 0.8444], ["O", 0.2325, 0.902, 0.1007], ["Ge", 0.1825, 0.6624, 0.6321], ["O", 0.8196, 0.5234, 0.417], ["B", 0.6713, 0.5612, 0.9689], ["O", 0.879, 0.8688, 0.5844], ["O", 0.6133, 0.4946, 0.5249], ["O", 0.9653, 0.7158, 0.6763], ["B", 0.1408, 0.9481, 0.0528], ["O", 0.3725, 0.1866, 0.6458], ["O", 0.0555, 0.9645, 0.2495], ["B", 0.3871, 0.484, 0.4446], ["B", 0.0144, 0.3422, 0.9459], ["O", 0.5486, 0.8274, 0.7369], ["O", 0.9202, 0.5508, 0.2506], ["O", 0.5455, 0.0908, 0.6444], ["B", 0.7626, 0.798, 0.2545], ["O", 0.7199, 0.0196, 0.4616], ["N", 0.9301, 0.5997, 0.84], ["O", 0.7266, 0.55, 0.0697], ["O", 0.7069, 0.9922, 0.7097], ["O", 0.2966, 0.3648, 0.2057], ["B", 0.966, 0.031, 0.2684]]}, "structure_after_r2scan": {"lattice_angstrom": [[12.658, 0.181, -0.224], [0.181, 11.314, 0.002], [-0.224, 0.002, 12.137]], "sites_fractional": [["B", 0.6053, 0.9378, 0.2444], ["O", 0.862, 0.8582, 0.8913], ["O", 0.8258, 0.3151, 0.1658], ["O", 0.6014, 0.4312, 0.1257], ["O", 0.5954, 0.6688, 0.4165], ["B", 0.8353, 0.2769, 0.8772], ["O", 0.9197, 0.3399, 0.9018], ["B", 0.068, 0.4879, 0.5011], ["O", 0.132, 0.0533, 0.0703], ["B", 0.4262, 0.6581, 0.131], ["B", 0.5041, 0.8332, 0.1078], ["O", 0.8116, 0.2147, 0.7802], ["O", 0.78, 0.7551, 0.7021], ["B", 0.1101, 0.2866, 0.3936], ["O", 0.9342, 0.0723, 0.9581], ["B", 0.2576, 0.7941, 0.1937], ["B", 0.6669, 0.9644, 0.4404], ["N", 0.322, 0.6956, 0.1603], ["B", 0.7177, 0.2024, 0.8363], ["B", 0.8133, 0.2396, 0.2359], ["B", 0.9995, 0.6285, 0.7522], ["B", 0.9747, 0.5735, 0.9533], ["N", 0.9043, 0.0138, 0.3706], ["Ge", 0.67, 0.8494, 0.6484], ["Ge", 0.8242, 0.7192, 0.8452], ["O", 0.7792, 0.1777, 0.3186], ["O", 0.5176, 0.717, 0.1445], ["B", 0.8758, 0.7494, 0.6147], ["Ge", 0.9661, 0.9265, 0.4864], ["O", 0.0984, 0.5777, 0.7492], ["B", 0.1589, 0.475, 0.0058], ["O", 0.3866, 0.4503, 0.5449], ["O", 0.7145, 0.5127, 0.2569], ["O", 0.067, 0.8687, 0.0004], ["O", 0.8554, 0.7908, 0.1926], ["O", 0.7388, 0.7592, 0.3394], ["O", 0.3844, 0.2179, 0.8878], ["B", 0.5508, 0.5643, 0.437], ["B", 0.6659, 0.7543, 0.4221], ["O", 0.0329, 0.797, 0.4345], ["Ge", 0.0931, 0.8102, 0.3095], ["O", 0.3008, 0.4218, 0.3742], ["O", 0.3753, 0.8218, 0.7593], ["B", 0.2583, 0.3596, 0.2893], ["B", 0.6175, 0.0706, 0.7211], ["N", 0.5907, 0.4994, 0.9317], ["O", 0.7013, 0.9049, 0.2017], ["O", 0.5333, 0.2828, 0.6289], ["O", 0.9301, 0.6419, 0.0327], ["O", 0.4552, 0.5396, 0.3844], ["O", 0.248, 0.0398, 0.7068], ["O", 0.2049, 0.1653, 0.553], ["B", 0.4774, 0.8555, 0.7646], ["Ge", 0.9786, 0.9364, 0.9017], ["O", 0.4016, 0.5596, 0.0643], ["O", 0.7063, 0.666, 0.8909], ["O", 0.1552, 0.555, 0.5254], ["O", 0.0774, 0.3872, 0.4429], ["O", 0.0463, 0.9585, 0.7824], ["N", 0.0715, 0.0105, 0.554], ["Ge", 0.0091, 0.1276, 0.07], ["O", 0.8351, 0.6686, 0.5349], ["B", 0.3635, 0.1517, 0.9793], ["B", 0.2766, 0.3129, 0.0859], ["Ge", 0.1395, 0.9459, 0.6782], ["O", 0.1757, 0.2861, 0.3072], ["B", 0.561, 0.4212, 0.0211], ["O", 0.0671, 0.1802, 0.4247], ["N", 0.0477, 0.4727, 0.9778], ["B", 0.3033, 0.756, 0.706], ["O", 0.6281, 0.1511, 0.8062], ["O", 0.2038, 0.5808, 0.0315], ["O", 0.4969, 0.9465, 0.8377], ["O", 0.23, 0.8054, 0.3028], ["N", 0.6605, 0.854, 0.5002], ["O", 0.0617, 0.6973, 0.2173], ["O", 0.4958, 0.3287, 0.0026], ["Ge", 0.5118, 0.4347, 0.6114], ["O", 0.9723, 0.5239, 0.5388], ["B", 0.8082, 0.0821, 0.3845], ["B", 0.6814, 0.505, 0.1495], ["B", 0.1131, 0.1178, 0.5112], ["B", 0.2746, 0.1275, 0.6359], ["O", 0.3913, 0.0344, 0.9842], ["O", 0.318, 0.2019, 0.0685], ["O", 0.5178, 0.9263, 0.1777], ["B", 0.8105, 0.5225, 0.3086], ["B", 0.8766, 0.5655, 0.4969], ["O", 0.2198, 0.372, 0.0042], ["B", 0.4437, 0.3146, 0.9035], ["O", 0.5994, 0.9777, 0.3489], ["O", 0.5605, 0.5164, 0.726], ["B", 0.4736, 0.1854, 0.641], ["O", 0.3095, 0.635, 0.6911], ["O", 0.034, 0.2756, 0.0535], ["O", 0.9434, 0.1088, 0.1954], ["B", 0.536, 0.4755, 0.8272], ["B", 0.2979, 0.6046, 0.0806], ["O", 0.4737, 0.8475, 0.0007], ["B", 0.4525, 0.9485, 0.9394], ["O", 0.455, 0.3953, 0.8219], ["N", 0.1991, 0.799, 0.6635], ["Ge", 0.9337, 0.6637, 0.1742], ["O", 0.7404, 0.2663, 0.9325], ["O", 0.2198, 0.8721, 0.1158], ["Ge", 0.1729, 0.6392, 0.6448], ["O", 0.8189, 0.5051, 0.4191], ["B", 0.6734, 0.581, 0.962], ["O", 0.8803, 0.8696, 0.5786], ["O", 0.597, 0.4891, 0.5137], ["O", 0.9701, 0.7123, 0.6751], ["B", 0.1382, 0.9319, 0.0639], ["O", 0.3671, 0.1862, 0.6408], ["O", 0.0513, 0.9487, 0.2554], ["B", 0.3816, 0.4709, 0.4328], ["B", 0.9988, 0.3585, 0.9783], ["O", 0.5507, 0.8024, 0.7], ["O", 0.9017, 0.5464, 0.2551], ["O", 0.5319, 0.0795, 0.6497], ["B", 0.7649, 0.8162, 0.2461], ["O", 0.7393, 0.0491, 0.463], ["N", 0.9335, 0.6095, 0.8441], ["O", 0.719, 0.5759, 0.0675], ["O", 0.6939, 0.9847, 0.7117], ["O", 0.2935, 0.3674, 0.1856], ["B", 0.9682, 0.0236, 0.2741]]}, "run_times": ["r²SCAN and HSE06 on the channel's crystal in our DFT code (8 atoms): 279 s on 16 vCPUs (AMD EPYC).", "melt, quench and vibrations of the glass with PET-MAD, 6 runs (126 atoms): 2,555 to 2,864 s each on 4 vCPUs (AMD EPYC).", "r²SCAN relaxation of the glass in our DFT code, 6 runs (126 atoms): 350 to 715 s each on 16 vCPUs (AMD EPYC, Intel Xeon).", "levels of the glass in our DFT code, once with HSE06 and twice with dielectric-dependent PBE0, 6 runs (126 atoms): 288 to 702 s each on 16 vCPUs (AMD EPYC, Intel Xeon).", "melt and quench of the insulator on the channel with PET-MAD, 10 runs (276 atoms): 742 to 2,547 s each on 16 vCPUs (AMD EPYC, Intel Xeon).", "r²SCAN relaxation of the stack in our DFT code, 10 runs (276 atoms): 318 to 1,086 s each on 16 vCPUs (AMD EPYC, Intel Xeon)."]}